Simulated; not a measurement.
{"material": "amorphous SiO₂/largely crystalline HfO₂ with an oxide layer of 75% Na and 25% Ti", "family": "dipole layers between amorphous silica and largely crystalline hafnia", "design": {"dopant": "Ti", "codopant": "Na", "share": 75}, "added_cations_1e14_per_cm2": {"Na": 5.44, "Ti": 1.81}, "method": "Learned potentials made this structure. NEP89 quenched the two films, and PET-MAD relaxed them, and then, with every mass set to 25 u, melted the middle of the stack at 5000 K, held it at 3200 K for 4.5 ps, cooled it to 1400 K in 9 ps and then to 100 K, and relaxed it. r²SCAN at 500 eV (PAW, Γ point, dipole correction) then relaxed it for up to 12 steps, towards 0.12 eV/Å. Atoms tagged 0 stayed where the potentials put them, and those tagged 2 moved as one body. The undoped stacks' and crystalline oxides' values were calculated beforehand in the DFT code, with the same PAW files. A threshold shift is the vacuum step of a blank, which is the same stack with a layer of HfO₂, less this stack's.", "check_against_measurements": "This method missed its check: for six elements, differences between mean shifts were 0.32 V off, where 0.25 was allowed and predicting no change gives 0.44. That supports a large change's direction, and not its size. The other quantities are unchecked. No measured shift was compared for Na. Measured with Ti alone, in other stacks: about +0.25 V for 1 nm of its oxide (Maeng et al., Applied Physics Letters 96, 082905, 2010).", "limits": "There is no silicon channel, gate metal or fixed charge, and the layer was put at the interface by hand. The potentials have no explicit long-range electrostatics. PET-MAD's energies favour large dipoles more than r²SCAN's do, so it probably exaggerates differences between layers. The slab's free faces can set its gap. The melt's height is fixed by an assumed volume for each oxide, which the added thickness mostly repeats.", "note": "This is one small glass. Its step scatters from glass to glass by 0.6 to 1.2 V, depending on the layer, so only the mean of many is a prediction. A state's shares are as the DFT code divides it among the atoms, and another division would give other shares.", "zero_of_the_shifts": "The blank only adds HfO₂ to HfO₂, which should shift nothing, yet its vacuum step lies 0.26 ± 0.05 V from that of the stack with no layer, for an unknown cause. So the zero of these shifts is unsure by about that much, and those from the blank were mostly more negative than the measured ones.", "threshold_shift_of_all_cells_V": {"mean": -1.309, "standard_error": 0.075, "cells": 128, "mean_from_the_stack_with_no_layer": -1.045}, "r2SCAN": {"vacuum_step_hafnia_less_silica_eV": 0.41, "slab_gap_eV": 3.274, "highest_filled_state_shares": {"Si": 0.02, "O": 0.95, "Hf": 0.02, "Na": 0.01, "Ti": 0.0}, "lowest_empty_state_shares": {"Si": 0.0, "O": 0.22, "Hf": 0.05, "Na": 0.0, "Ti": 0.73}, "threshold_shift_V": -1.95, "largest_force_left_eV_per_angstrom": 0.099, "dopants": {"Na": {"effective_coordination_number": 3.9, "oxygen_bond_angstrom": 2.346, "share_of_its_oxygens_on_Si": 0.6, "share_of_its_oxygens_on_Hf": 0.4}, "Ti": {"effective_coordination_number": 4.47, "oxygen_bond_angstrom": 1.873, "share_of_its_oxygens_on_Si": 0.0, "share_of_its_oxygens_on_Hf": 0.9}}, "Si_O_Si_bridges": 44, "oxygens_on_one_Si": 8, "O_O_bonds": 0}, "structure_from_the_learned_potentials": {"cell_angstrom": [10.5, 10.5, 29.0], "elements": "Si O Si O O O O Si Si Si O Si Si O O O O O Si O O O Si Si O O Si O O Si Si O Si O O O O O Si O O Si O O O O O Si Si O O O O Si Si O O O O O O Si Si O O O O Si O Si O O O Hf Hf O Hf Hf O Hf Hf O O O O O O O O O Hf Hf Hf O O O O O O O Hf Hf Hf Hf O O O O Hf O O O Hf O O Hf O O O O O Hf O O O O O Hf O O O O Hf O Hf Hf Hf Hf O O O O O Hf Na O O Na Ti O Ti Na O Na Na O O O Na", "tags": "111110010000110110011101010101100001001110000101001011000001110010111011222111211211211111222111121211121212111112122212112122121112111112111221111111111111111", "positions_angstrom": [[7.422, 5.948, 10.089], [0.081, 9.545, 14.554], [0.758, 3.719, 10.754], [3.552, 1.672, 11.743], [7.048, 0.362, 9.63], [4.228, 0.771, 6.186], [3.615, 0.023, 8.541], [10.428, 6.604, 10.334], [8.544, 1.323, 6.302], [1.654, 8.799, 6.807], [7.317, 7.693, 6.284], [6.32, 3.353, 6.339], [4.046, 3.79, 14.684], [7.59, 4.251, 9.742], [10.498, 6.438, 8.728], [5.207, 4.75, 9.097], [8.834, 6.667, 10.602], [3.289, 8.769, 6.638], [4.272, 9.977, 7.156], [6.27, 6.393, 11.046], [1.959, 10.451, 12.905], [4.482, 5.171, 15.383], [1.027, 1.058, 6.018], [6.182, 3.489, 9.286], [3.034, 5.487, 8.204], [5.756, 2.448, 10.431], [7.544, 6.204, 6.926], [1.005, 7.702, 10.842], [8.376, 9.32, 8.167], [3.258, 3.25, 11.901], [6.467, 1.069, 10.995], [3.107, 3.1, 7.313], [0.102, 6.146, 7.148], [7.594, 2.522, 5.754], [7.888, 10.376, 5.887], [9.937, 2.782, 10.779], [9.104, 5.886, 6.619], [1.35, 9.315, 8.348], [2.7, 0.28, 11.534], [9.58, 0.276, 10.279], [0.389, 5.236, 11.067], [2.081, 4.222, 7.848], [1.308, 1.248, 7.623], [0.946, 4.78, 6.84], [2.177, 1.953, 5.24], [9.2, 2.823, 14.855], [8.712, 1.345, 7.947], [2.625, 7.753, 11.314], [7.343, 9.203, 6.887], [6.665, 4.953, 6.346], [5.632, 0.0, 11.752], [1.139, 9.95, 5.76], [3.2, 9.299, 11.029], [3.855, 5.438, 9.629], [8.544, 0.18, 9.071], [5.803, 9.532, 7.278], [6.145, 2.661, 7.817], [0.892, 7.412, 6.498], [7.179, 6.339, 8.505], [0.368, 8.651, 19.874], [1.23, 3.649, 9.166], [9.392, 1.403, 11.49], [2.012, 0.276, 8.735], [4.918, 3.121, 5.502], [1.592, 3.296, 12.124], [10.025, 1.533, 5.658], [1.766, 0.77, 10.238], [0.695, 0.323, 13.895], [3.316, 4.264, 10.629], [3.613, 2.255, 6.013], [3.597, 6.917, 10.218], [7.822, 1.558, 11.802], [2.056, 9.595, 21.911], [9.062, 7.924, 23.042], [0.323, 5.487, 21.433], [10.038, 7.615, 17.442], [9.08, 2.637, 20.8], [9.03, 2.225, 16.761], [9.071, 4.498, 21.939], [3.882, 5.466, 17.295], [5.787, 7.386, 19.058], [7.313, 6.679, 23.17], [0.174, 0.972, 17.209], [7.671, 0.684, 17.0], [5.56, 1.532, 22.616], [5.631, 5.269, 18.28], [7.261, 8.646, 19.979], [3.723, 6.44, 19.497], [10.193, 1.088, 12.806], [5.59, 1.535, 18.72], [3.803, 0.196, 22.449], [7.304, 0.196, 22.46], [5.559, 7.932, 23.035], [5.658, 10.183, 15.782], [3.825, 3.559, 20.404], [0.422, 3.556, 16.661], [4.929, 2.509, 15.041], [3.814, 9.118, 23.752], [9.089, 9.92, 18.766], [9.063, 1.528, 22.632], [0.552, 10.489, 18.928], [0.451, 3.61, 14.567], [2.024, 2.203, 16.843], [3.823, 5.49, 21.432], [0.351, 3.548, 20.48], [2.062, 1.532, 22.614], [7.158, 8.281, 17.56], [2.051, 7.025, 21.235], [7.416, 4.34, 18.281], [3.862, 1.0, 20.603], [0.303, 6.068, 19.435], [2.041, 6.392, 17.39], [2.079, 2.604, 20.824], [5.573, 4.504, 21.929], [7.571, 6.159, 19.483], [0.302, 0.194, 22.459], [5.553, 7.024, 21.229], [3.812, 6.677, 23.172], [7.215, 3.63, 20.331], [0.308, 9.114, 23.76], [3.672, 0.929, 17.029], [7.095, 10.341, 18.872], [7.302, 9.117, 23.76], [0.279, 5.568, 14.948], [2.072, 4.502, 21.93], [0.313, 6.673, 23.178], [7.36, 1.048, 20.584], [7.328, 5.488, 21.431], [0.165, 1.046, 20.609], [3.155, 3.663, 17.578], [5.098, 9.485, 18.915], [5.561, 9.597, 21.9], [5.696, 1.53, 16.568], [2.047, 1.585, 18.931], [0.09, 5.776, 16.935], [9.07, 7.849, 19.261], [5.515, 2.533, 20.802], [2.058, 7.927, 23.04], [2.488, 3.531, 15.039], [8.761, 5.142, 17.187], [8.893, 2.777, 18.733], [9.065, 7.021, 21.234], [9.056, 9.591, 21.914], [1.879, 7.428, 19.175], [5.494, 8.573, 10.542], [6.287, 7.768, 14.631], [2.878, 7.227, 12.758], [6.257, 9.838, 13.658], [5.879, 8.4, 16.16], [4.657, 7.459, 17.21], [3.782, 0.276, 18.76], [9.138, 9.29, 16.213], [2.4, 9.452, 18.656], [5.073, 6.388, 13.216], [9.408, 3.453, 8.539], [7.032, 3.098, 16.769], [1.178, 1.54, 14.87], [4.108, 3.976, 13.044], [1.168, 7.604, 14.128]]}, "structure_after_r2SCAN": {"cell_angstrom": [10.5, 10.5, 29.0], "elements": "Si O Si O O O O Si Si Si O Si Si O O O O O Si O O O Si Si O O Si O O Si Si O Si O O O O O Si O O Si O O O O O Si Si O O O O Si Si O O O O O O Si Si O O O O Si O Si O O O Hf Hf O Hf Hf O Hf Hf O O O O O O O O O Hf Hf Hf O O O O O O O Hf Hf Hf Hf O O O O Hf O O O Hf O O Hf O O O O O Hf O O O O O Hf O O O O Hf O Hf Hf Hf Hf O O O O O Hf Na O O Na Ti O Ti Na O Na Na O O O Na", "tags": "111110010000110110011101010101100001001110000101001011000001110010111011222111211211211111222111121211121212111112122212112122121112111112111221111111111111111", "positions_angstrom": [[7.43, 5.928, 10.086], [0.017, 9.403, 14.443], [0.8, 3.691, 10.757], [3.575, 1.598, 11.717], [7.057, 0.368, 9.639], [4.228, 0.771, 6.186], [3.615, 0.023, 8.541], [10.44, 6.582, 10.34], [8.544, 1.323, 6.302], [1.654, 8.799, 6.807], [7.317, 7.693, 6.284], [6.32, 3.353, 6.339], [4.129, 3.608, 14.667], [7.598, 4.236, 9.729], [10.498, 6.438, 8.728], [5.209, 4.729, 9.089], [8.845, 6.624, 10.604], [3.289, 8.769, 6.638], [4.272, 9.977, 7.156], [6.276, 6.36, 11.045], [1.962, 10.36, 12.886], [4.532, 5.001, 15.366], [1.027, 1.058, 6.018], [6.186, 3.471, 9.292], [3.034, 5.487, 8.204], [5.775, 2.432, 10.445], [7.544, 6.204, 6.926], [1.011, 7.682, 10.849], [8.376, 9.32, 8.167], [3.303, 3.18, 11.89], [6.497, 1.055, 11.024], [3.107, 3.1, 7.313], [0.102, 6.146, 7.148], [7.594, 2.522, 5.754], [7.888, 10.376, 5.887], [9.974, 2.763, 10.779], [9.104, 5.886, 6.619], [1.35, 9.315, 8.348], [2.702, 0.221, 11.529], [9.59, 0.258, 10.27], [0.424, 5.21, 11.047], [2.081, 4.222, 7.848], [1.308, 1.248, 7.623], [0.946, 4.78, 6.84], [2.177, 1.953, 5.24], [9.273, 2.665, 14.896], [8.712, 1.345, 7.947], [2.628, 7.715, 11.331], [7.343, 9.203, 6.887], [6.665, 4.953, 6.346], [5.706, -0.029, 11.812], [1.139, 9.95, 5.76], [3.217, 9.25, 11.014], [3.857, 5.404, 9.633], [8.544, 0.18, 9.071], [5.803, 9.532, 7.278], [6.145, 2.661, 7.817], [0.892, 7.412, 6.498], [7.179, 6.339, 8.505], [0.467, 8.438, 19.88], [1.243, 3.63, 9.157], [9.427, 1.384, 11.486], [2.012, 0.276, 8.735], [4.918, 3.121, 5.502], [1.639, 3.242, 12.104], [10.025, 1.533, 5.658], [1.76, 0.736, 10.244], [0.688, 0.198, 13.876], [3.34, 4.205, 10.617], [3.613, 2.255, 6.013], [3.587, 6.872, 10.232], [7.862, 1.568, 11.792], [2.156, 9.372, 21.92], [9.162, 7.7, 23.05], [0.423, 5.264, 21.442], [10.054, 7.385, 17.448], [9.18, 2.419, 20.823], [9.125, 2.051, 16.798], [9.171, 4.274, 21.948], [3.975, 5.29, 17.292], [5.882, 7.187, 19.058], [7.412, 6.455, 23.178], [0.25, 0.759, 17.226], [7.759, 0.503, 17.018], [5.66, 1.308, 22.624], [5.734, 5.1, 18.256], [7.344, 8.441, 19.988], [3.833, 6.231, 19.496], [10.236, 1.042, 12.788], [5.657, 1.324, 18.719], [3.903, -0.027, 22.457], [7.404, -0.028, 22.469], [5.659, 7.709, 23.044], [5.768, 10.017, 15.751], [3.923, 3.341, 20.412], [0.544, 3.351, 16.686], [5.042, 2.344, 15.01], [3.914, 8.895, 23.76], [9.18, 9.714, 18.79], [9.162, 1.304, 22.64], [0.64, 10.28, 18.942], [0.522, 3.451, 14.615], [2.121, 1.984, 16.843], [3.922, 5.267, 21.44], [0.449, 3.329, 20.498], [2.161, 1.308, 22.622], [7.229, 8.122, 17.561], [2.151, 6.801, 21.244], [7.492, 4.125, 18.311], [3.951, 0.784, 20.614], [0.433, 5.844, 19.434], [2.143, 6.221, 17.41], [2.175, 2.384, 20.842], [5.673, 4.281, 21.937], [7.676, 5.948, 19.483], [0.401, -0.03, 22.467], [5.653, 6.8, 21.238], [3.912, 6.453, 23.181], [7.306, 3.415, 20.348], [0.408, 8.89, 23.769], [3.764, 0.714, 17.016], [7.192, 10.143, 18.875], [7.402, 8.893, 23.769], [0.39, 5.396, 15.006], [2.172, 4.278, 21.939], [0.413, 6.449, 23.187], [7.438, 0.835, 20.596], [7.427, 5.265, 21.44], [0.281, 0.833, 20.621], [3.28, 3.461, 17.508], [5.182, 9.276, 18.917], [5.661, 9.373, 21.908], [5.772, 1.345, 16.561], [2.15, 1.386, 18.921], [0.194, 5.572, 17.007], [9.152, 7.655, 19.295], [5.611, 2.309, 20.822], [2.158, 7.704, 23.049], [2.576, 3.285, 14.971], [8.901, 4.815, 17.229], [8.984, 2.544, 18.772], [9.165, 6.797, 21.242], [9.156, 9.368, 21.923], [1.996, 7.237, 19.206], [5.48, 8.513, 10.67], [6.418, 7.61, 14.618], [2.887, 7.179, 12.769], [6.509, 9.714, 13.666], [5.973, 8.229, 16.149], [4.755, 7.274, 17.189], [3.88, 0.08, 18.768], [9.219, 9.122, 16.254], [2.495, 9.25, 18.672], [5.116, 6.254, 13.294], [9.429, 3.443, 8.58], [7.096, 2.9, 16.804], [1.203, 1.343, 14.902], [4.192, 3.862, 13.024], [1.188, 7.46, 14.211]]}, "run_times": ["melt and quench of 2 cells with the learned potential PET-MAD, 64 runs (159 atoms): 2,550 to 6,234 s each on 4 vCPUs (AMD EPYC, Intel Xeon).", "r²SCAN relaxation, 128 runs (159 atoms): 99 to 938 s each on 16 vCPUs (AMD EPYC, Intel Xeon).", "HSE06 single point, 4 runs (159 atoms): 542 to 815 s each on 16 vCPUs (AMD EPYC, Intel Xeon)."]}